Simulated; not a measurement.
{"series": "Core levels after adsorption of the compounds MBr4 on bare Mo(110)", "what_changes": "the central atom M", "about": "These values are gathered from the members' own records, and the series may have further members that aren't given here. A pair of members is compared in the methods that have both. The methods disagree on it if two put it in opposite orders, each by more than any stated margin, and it's otherwise too close to tell if one is within that margin. Signs are counted likewise. A percentage is null where the mean size is within the margin. Agreement between methods doesn't show that they're right.", "quantities": [{"quantity": "shift of the named atom's line from the free molecule's, in eV", "methods_and_checks": ["Plane-wave PAW DFT in VASP 6.6.1, as the difference of total energies with and without a core hole, corrected on a surface for the hole's periodic images. Each functional takes the same structure, which r²SCAN+rVV10 in our DFT code relaxed, mostly from a learned potential's proposal. Each element's binding energies are tied to one measured line, so the functionals' agreement on their size shows little, and it's their changes between members that test them. The runs have a frozen core, and on our test molecules r²SCAN's 2p shifts of Al, Si, P and S were on average 6 to 7% larger than all-electron PySCF's, by up to 0.6 eV, and some metals' were off by as large a share or more. A small shift whose initial- and final-state parts nearly cancel can be off by a larger one. A member with unlike atoms of an element gives the sort that its note names. Unless the quantity names an element, that atom can be of another element from one member to the next, as the one that binds comes first. Outside metals each face has its own zero, its vacuum level, so a change of binding energy between faces includes that of their potentials, and spectra wouldn't show it as it stands. Members can differ in their site and coverage, and their own records have the known errors."], "members": [{"member": "TiBr4", "note": "2p3/2 of Ti in TiBr4, bonded to 4 Br, and to 4 Mo of the surface; counted from free TiBr4's Ti bonded to 4 Br; its own record has a doubt; its sort is unchecked against measurements. The runs have no spin, and for such a Ti cases with and without spin compare poorly.", "RPBE": -5.36, "PBEsol": -5.06}, {"member": "HfBr4", "note": "4f7/2 of Hf in HfBr4, bonded to 4 Br, and to 4 Mo of the surface; counted from free HfBr4's Hf bonded to 4 Br; its own record has a doubt; its sort is unchecked against measurements", "r²SCAN": -4.04, "RPBE": -3.9, "PBEsol": -3.65}]}, {"quantity": "Br 3d5/2 binding energy from the Fermi level, in eV", "methods_and_checks": ["Plane-wave PAW DFT in VASP 6.6.1, as the difference of total energies with and without a core hole, corrected on a surface for the hole's periodic images. Each functional takes the same structure, which r²SCAN+rVV10 in our DFT code relaxed, mostly from a learned potential's proposal. Each element's binding energies are tied to one measured line, so the functionals' agreement on their size shows little, and it's their changes between members that test them. The runs have a frozen core, and on our test molecules r²SCAN's 2p shifts of Al, Si, P and S were on average 6 to 7% larger than all-electron PySCF's, by up to 0.6 eV, and some metals' were off by as large a share or more. A small shift whose initial- and final-state parts nearly cancel can be off by a larger one. A member with unlike atoms of an element gives the sort that its note names. Unless the quantity names an element, that atom can be of another element from one member to the next, as the one that binds comes first. Outside metals each face has its own zero, its vacuum level, so a change of binding energy between faces includes that of their potentials, and spectra wouldn't show it as it stands. Members can differ in their site and coverage, and their own records have the known errors."], "members": [{"member": "TiBr4", "note": "3d5/2 of Br in TiBr4, bonded to Ti, and to 3 Mo of the surface; its own record has a doubt; its sort is unchecked against measurements", "r²SCAN": 69.91, "RPBE": 69.95, "PBEsol": 69.95}, {"member": "HfBr4", "note": "3d5/2 of Br in HfBr4, bonded to Hf, and to 3 Mo of the surface; its own record has a doubt; its sort is unchecked against measurements", "r²SCAN": 69.96, "RPBE": 69.98, "PBEsol": 69.97}], "agreement": {"margin": 0.1, "all methods": {"on_each_member's_sign": {"agree": 2, "disagree": 0}, "on_each_pair's_order": {"agree": 0, "disagree": 0, "too_close_to_tell": 1}}, "RPBE against r²SCAN": {"on_each_member's_sign": {"agree": 2, "disagree": 0}, "on_each_pair's_order": {"agree": 0, "disagree": 0, "too_close_to_tell": 1}, "mean_difference": 0.03, "mean_absolute_difference_as_percent_of_the_mean_size": 0.0, "mean_absolute_difference_in_changes_between_members_as_percent_of_their_mean_size": null}, "PBEsol against r²SCAN": {"on_each_member's_sign": {"agree": 2, "disagree": 0}, "on_each_pair's_order": {"agree": 0, "disagree": 0, "too_close_to_tell": 1}, "mean_difference": 0.025, "mean_absolute_difference_as_percent_of_the_mean_size": 0.0, "mean_absolute_difference_in_changes_between_members_as_percent_of_their_mean_size": null}}}, {"quantity": "shift from the substrate's own line, of a surface atom that the species has changed, in eV", "methods_and_checks": ["Plane-wave PAW DFT in VASP 6.6.1, as the difference of total energies with and without a core hole, corrected on a surface for the hole's periodic images. Each functional takes the same structure, which r²SCAN+rVV10 in our DFT code relaxed, mostly from a learned potential's proposal. Each element's binding energies are tied to one measured line, so the functionals' agreement on their size shows little, and it's their changes between members that test them. The runs have a frozen core, and on our test molecules r²SCAN's 2p shifts of Al, Si, P and S were on average 6 to 7% larger than all-electron PySCF's, by up to 0.6 eV, and some metals' were off by as large a share or more. A small shift whose initial- and final-state parts nearly cancel can be off by a larger one. A member with unlike atoms of an element gives the sort that its note names. Unless the quantity names an element, that atom can be of another element from one member to the next, as the one that binds comes first. Outside metals each face has its own zero, its vacuum level, so a change of binding energy between faces includes that of their potentials, and spectra wouldn't show it as it stands. Members can differ in their site and coverage, and their own records have the known errors."], "members": [{"member": "TiBr4", "note": "3d5/2 of surface Mo bonded to 10 Mo, and to Ti and Br of the species; the mean of 2 at -0.44 and 2 at -0.09 in r²SCAN; its own record has a doubt; its sort is unchecked against measurements", "r²SCAN": -0.26, "RPBE": -0.26, "PBEsol": -0.26}, {"member": "HfBr4", "note": "3d5/2 of surface Mo bonded to 10 Mo, and to Br and Hf of the species; its own record has a doubt; its sort is unchecked against measurements", "r²SCAN": -0.26, "RPBE": -0.26, "PBEsol": -0.25}], "agreement": {"margin": 0.1, "all methods": {"on_each_member's_sign": {"agree": 2, "disagree": 0}, "on_each_pair's_order": {"agree": 0, "disagree": 0, "too_close_to_tell": 1}}, "RPBE against r²SCAN": {"on_each_member's_sign": {"agree": 2, "disagree": 0}, "on_each_pair's_order": {"agree": 0, "disagree": 0, "too_close_to_tell": 1}, "mean_difference": 0.0, "mean_absolute_difference_as_percent_of_the_mean_size": 0.0, "mean_absolute_difference_in_changes_between_members_as_percent_of_their_mean_size": null}, "PBEsol against r²SCAN": {"on_each_member's_sign": {"agree": 2, "disagree": 0}, "on_each_pair's_order": {"agree": 0, "disagree": 0, "too_close_to_tell": 1}, "mean_difference": 0.005, "mean_absolute_difference_as_percent_of_the_mean_size": 1.9, "mean_absolute_difference_in_changes_between_members_as_percent_of_their_mean_size": null}}}]}